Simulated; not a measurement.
{"formula": "La2SeS2", "space_group": "P-3m1", "property": "dielectric response", "method": {"name": "r²SCAN perturbation theory for the field, and r²SCAN+rVV10 finite displacements for the vibrations, at 0 K", "program": "dft", "known_error": "In our tests against measurements, in r²SCAN, electronic permittivities of main-group and closed-shell compounds were typically 4% too high (65 crystals), and static ones under 20 were 4% off (85, mostly measured at room temperature)."}, "notes": ["The indices and the reflectance, at normal incidence, hold well below the gap and above the vibrations, and the polarisability is by Clausius and Mossotti's relation. A single permittivity is a mean over directions, and the single index and the reflectance follow from the mean electronic permittivity. The principal indices are listed lowest first, and the birefringence is their spread.", "Tensors have x along a and y in the plane of a and b, and a Born tensor is that of the atom at its site's listed position, with a row for each direction of the field.", "The listed frequencies are harmonic, at Γ and transverse, with each degenerate set given once. Stability away from Γ wasn't calculated.", "The remaining notes are on the crystal's structure and ground state.", "The gap in r²SCAN+rVV10 is typically 20 to 30% too narrow, by our tests."], "caution": "The crystal's structure or ground state is in some doubt; see the notes after the results.", "values": {"static_permittivity": 16.1, "electronic_permittivity": 6.39, "ionic_permittivity": 9.74, "refractive_index": 2.53, "principal_refractive_indices": [2.507, 2.537, 2.537], "birefringence": 0.03, "reflectance_below_the_gap": 0.187, "electronic_polarisability_Å3_per_formula_unit": 21.3, "static_permittivity_tensor": [[16.5, 0, 0], [0, 16.5, 0], [0, 0, 15.4]], "electronic_permittivity_tensor": [[6.44, 0, 0], [0, 6.44, 0], [0, 0, 6.28]], "born_charges_e": [{"site": "La", "mean": 4.08, "tensor": [[4.25, 0, 0], [0, 4.25, 0], [0, 0, 3.73]]}, {"site": "Se", "mean": -2.68, "tensor": [[-2.78, 0, 0], [0, -2.78, 0], [0, 0, -2.49]]}, {"site": "S", "mean": -2.74, "tensor": [[-2.86, 0, 0], [0, -2.86, 0], [0, 0, -2.49]]}], "infrared_active_frequencies_cm-1": [108, 125, 226, 240], "permittivity_that_each_adds": [3.93, 2.17, 0.87, 2.77], "other_optical_frequencies_cm-1": [79, 136, 238, 264], "highest_polar_longitudinal_frequency_cm-1": 316}, "structure": {"cell": {"a": 4.666, "c": 7.375}, "sites": [["La", "2d", "1/3", "2/3", 0.2494], ["Se", "1a", 0, 0, 0], ["S", "2d", "1/3", "2/3", 0.6429]], "relaxed_in": "r²SCAN+rVV10", "starting_structure": "a calculated one, made by putting other elements into a structure from the Materials Project or the Crystallography Open Database and relaxing it with the learned potential PET-OMat"}, "ground_state": {"method": "r²SCAN+rVV10", "program": "dft", "energy_above_hull_meV_per_atom": 34, "magnetic_order": "none"}, "notes_on_the_results": {"notes": ["Of the 9.74 that the ions add to the mean permittivity, 3.93 comes from the vibration at 108 cm⁻¹ (kinetic energy 80% Se and 19% La), 2.77 from that at 240 cm⁻¹ (84% S and 15% La) and 2.17 from that at 125 cm⁻¹ (73% Se and 26% La). The polar vibrations' mean frequency, weighted by what each adds and taken over inverse squares, is 134 cm⁻¹.", "The lowest optical vibration's kinetic energy is 92% La, and the highest one's 92% S.", "The structure's symmetry forbids piezoelectricity.", "The remaining notes are on the crystal's structure and ground state.", "The crystal lies 34 meV per atom above another structure of this formula, one from our own calculations in space group Pnma."]}, "run_times": {"this_property": ["r²SCAN+rVV10 finite-difference Γ-point phonons with their ground state (5 atoms, 144 k-points): 18 s on 16 vCPUs (Intel Xeon).", "r²SCAN DFPT permittivity and Born charges with their ground state (5 atoms, 144 k-points, further k-points of its own for the field's response): 17 s on 4 vCPUs (AMD EPYC).", "Together these used 5.9 vCPU-minutes."]}}